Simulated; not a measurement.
{"formula": "RbNiPuS3", "space_group": "Cmcm", "property": "Bader charges", "method": {"name": "r²SCAN, with Bader's analysis of the density", "program": "our DFT code", "known_error": "In our tests on over 100 crystals, our DFT code's and VASP's mean charges of an element differed by 0.01 e in the median, and by about 0.3 e at most, in perchlorates, where our DFT code's match a calculation with all the electrons."}, "notes": ["A Bader charge is not an oxidation state: in a salt it's usually smaller, and in an alloy it also counts how the atoms share the space.", "Our own script averages the atoms' charges, and gives any maximum of the density on a bond between two like atoms of a non-metal or metalloid to those atoms.", "The values leave out spin–orbit coupling.", "The remaining notes are on the crystal's structure and ground state.", "A partly filled 5f shell has several states in r²SCAN, and a calculation can end in one that is up to 0.1 eV per atom above the lowest, with another gap and another ranking of the magnetic orders.", "r²SCAN puts the filled 5f levels of plutonium too high and the empty ones too low, so the real gap may be much wider than r²SCAN's.", "r²SCAN can choose the wrong magnetic order, or give one to a crystal that really has none."], "caution": "The crystal's structure or ground state is in some doubt; see the notes after the results.", "values": {"mean_charges_e": {"Rb": 0.84, "Ni": 0.54, "Pu": 1.86, "S": -1.08}, "mean_basin_volumes_Å3": {"Rb": 27.8, "Ni": 13.0, "Pu": 18.8, "S": 29.7}}, "structure": {"cell": {"a": 3.986, "b": 14.41, "c": 10.369}, "sites": [["Rb", "4c", 0, 0.2609, 0.25], ["Ni", "4c", 0, 0.5347, 0.25], ["Pu", "4a", 0, 0, 0], ["S", "4c", 0, 0.9512, 0.25], ["S", "8f", 0, 0.3812, 0.5658]], "relaxed_in": "r²SCAN", "starting_structure": "a calculated one from the Open Quantum Materials Database"}, "ground_state": {"method": "r²SCAN", "program": "our DFT code", "energy_above_hull_meV_per_atom": 0, "magnetic_order": "ferrimagnetic", "kind_of_order_is_decided_in_this_method": false}, "notes_on_the_results": {"notes": ["The remaining notes are on the crystal's structure and ground state.", "The ground state's moments on plutonium are the spins alone, without the orbital moments that spin–orbit coupling brings. The real moments on plutonium, and their order, may be quite different, or they may vanish.", "The magnetic order is undecided, since the lowest states are too close to rank with confidence."]}, "run_times": {"this_property": ["Our DFT code, r²SCAN single point with Bader charges (12 atoms, 320 k-points, spin-polarised): 91 s on 16 vCPUs (Intel Xeon)."]}}